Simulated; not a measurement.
{"material": "amorphous SiO₂/largely crystalline HfO₂ with an oxide layer of 50% Al and 50% Ra", "family": "dipole layers between amorphous silica and largely crystalline hafnia", "design": {"dopant": "Ra", "codopant": "Al", "share": 50}, "added_cations_1e14_per_cm2": {"Al": 3.63, "Ra": 3.63}, "method": "Learned potentials made this structure. NEP89 quenched the two films, and PET-MAD relaxed them, and then, with every mass set to 25 u, melted the middle of the stack at 5000 K, held it at 3200 K for 4.5 ps, cooled it to 1400 K in 9 ps and then to 100 K, and relaxed it. r²SCAN at 500 eV (PAW, Γ point, dipole correction) then relaxed it for up to 12 steps, towards 0.12 eV/Å. Atoms tagged 0 stayed where the potentials put them, and those tagged 2 moved as one body. The undoped stacks' and crystalline oxides' values were calculated beforehand in the DFT code, with the same PAW files. A threshold shift is the vacuum step of a blank, which is the same stack with a layer of HfO₂, less this stack's.", "check_against_measurements": "This method missed its check: for six elements, differences between mean shifts were 0.32 V off, where 0.25 was allowed and predicting no change gives 0.44. That supports a large change's direction, and not its size. The other quantities are unchecked. Measured with Al alone, in other stacks: +40 mV for each 10¹⁴/cm² (Suarez-Segovia et al., IEEE Electron Device Letters), and +0.12 V for 0.56 nm of its oxide (Zheng et al., IEEE Transactions on Electron Devices, 2022). No measured shift was compared for Ra.", "limits": "There is no silicon channel, gate metal or fixed charge, and the layer was put at the interface by hand. The potentials have no explicit long-range electrostatics. PET-MAD's energies favour large dipoles more than r²SCAN's do, so it probably exaggerates differences between layers. The slab's free faces can set its gap. The melt's height is fixed by an assumed volume for each oxide, which the added thickness mostly repeats.", "note": "This is one small glass. Its step scatters from glass to glass by 0.6 to 1.2 V, depending on the layer, so only the mean of many is a prediction. A state's shares are as the DFT code divides it among the atoms, and another division would give other shares.", "zero_of_the_shifts": "The blank only adds HfO₂ to HfO₂, which should shift nothing, yet its vacuum step lies 0.26 ± 0.05 V from that of the stack with no layer, for an unknown cause. So the zero of these shifts is unsure by about that much, and those from the blank were mostly more negative than the measured ones.", "threshold_shift_of_all_cells_V": {"mean": -0.494, "standard_error": 0.077, "cells": 127, "mean_from_the_stack_with_no_layer": -0.227}, "r2SCAN": {"vacuum_step_hafnia_less_silica_eV": -1.736, "slab_gap_eV": 4.073, "highest_filled_state_shares": {"O": 0.94, "Si": 0.0, "Hf": 0.02, "Al": 0.02, "Ra": 0.02}, "lowest_empty_state_shares": {"O": 0.4, "Si": 0.0, "Hf": 0.6, "Al": 0.0, "Ra": 0.0}, "threshold_shift_V": 0.275, "largest_force_left_eV_per_angstrom": 0.118, "dopants": {"Al": {"effective_coordination_number": 3.87, "oxygen_bond_angstrom": 1.763, "share_of_its_oxygens_on_Si": 0.5, "share_of_its_oxygens_on_Hf": 0.43}, "Ra": {"effective_coordination_number": 5.52, "oxygen_bond_angstrom": 2.769, "share_of_its_oxygens_on_Si": 0.24, "share_of_its_oxygens_on_Hf": 0.71}}, "Si_O_Si_bridges": 44, "oxygens_on_one_Si": 8, "O_O_bonds": 0}, "structure_from_the_learned_potentials": {"cell_angstrom": [10.5, 10.5, 29.0], "elements": "O Si O O O O O O O O O O O Si Si Si O O Si Si O O O O Si Si O Si Si O Si O Si O O O O Si O Si Si O O O Si O O O O O Si O O O O O O O Si O Si O Si O O Si Si Si Si O O O Hf O O Hf Hf O O O O O O O O O O O O Hf O O O Hf O Hf O O O O O O Hf O Hf O O Hf Hf Hf O O Hf O O O Hf Hf O O O O Hf O Hf Hf O Hf O Hf O Hf O O Hf Hf O O O Hf O O O Hf O O O O O O Al Al Ra O O Ra O Ra Al Al Ra O", "tags": "011001110001000011001101111100011001001110000010100101100001111000110011111211222221112122211112112122211122112122221122112121221122211222111212111111111111111111", "positions_angstrom": [[9.02, 7.674, 5.92], [6.365, 10.125, 11.627], [3.004, 7.391, 10.592], [6.569, 7.898, 8.53], [5.704, 0.952, 7.572], [6.3, 7.74, 14.524], [8.832, 4.182, 18.136], [2.582, 1.906, 9.285], [7.184, 9.766, 5.983], [5.627, 4.313, 5.354], [6.888, 3.154, 7.239], [1.25, 3.383, 11.061], [9.786, 10.264, 5.88], [10.114, 6.482, 6.258], [3.222, 9.884, 6.201], [6.782, 3.162, 5.611], [5.777, 1.136, 11.769], [5.082, 5.947, 12.747], [4.653, 4.762, 6.62], [9.652, 3.538, 5.895], [5.781, 6.006, 10.282], [0.919, 5.865, 10.261], [3.261, 10.345, 7.753], [5.775, 2.6, 9.605], [6.197, 5.404, 11.718], [2.347, 6.214, 9.631], [2.046, 9.88, 10.018], [9.633, 8.432, 11.632], [9.175, 4.836, 8.517], [6.327, 1.685, 5.12], [5.993, 0.391, 6.048], [7.035, 9.924, 10.179], [2.116, 8.682, 11.079], [0.166, 2.249, 5.753], [3.303, 5.57, 6.196], [10.303, 4.994, 12.55], [5.41, 5.811, 7.586], [2.508, 6.942, 6.612], [2.676, 9.402, 12.455], [5.318, 2.537, 11.123], [7.784, 8.77, 9.259], [2.224, 7.022, 8.205], [3.272, 8.268, 6.12], [9.987, 6.098, 7.85], [8.67, 9.215, 6.411], [1.891, 0.118, 5.579], [8.689, 7.972, 10.351], [4.352, 3.371, 7.457], [7.304, 9.98, 12.992], [10.084, 5.055, 5.448], [0.534, 0.724, 6.283], [9.542, 4.263, 9.987], [1.067, 7.062, 5.901], [4.731, 10.068, 14.223], [7.601, 5.606, 12.399], [8.748, 9.251, 8.032], [8.274, 3.358, 5.039], [9.363, 3.619, 7.478], [5.638, 2.512, 8.045], [3.761, 2.819, 11.348], [4.095, 9.045, 13.124], [4.994, 5.554, 15.304], [0.211, 4.64, 11.048], [4.597, 10.316, 5.48], [0.81, 0.624, 7.912], [6.348, 6.304, 8.786], [2.626, 3.214, 10.245], [5.098, 6.683, 14.199], [2.168, 0.381, 8.802], [7.698, 5.417, 8.781], [9.592, 10.05, 11.748], [3.042, 4.701, 9.591], [0.33, 7.619, 18.451], [8.593, 1.585, 14.097], [7.258, 9.415, 20.098], [1.987, 0.8, 23.528], [1.944, 10.14, 19.891], [9.834, 6.541, 17.144], [3.736, 7.199, 23.96], [3.736, 10.006, 23.901], [7.235, 10.008, 23.908], [7.238, 1.949, 23.959], [3.737, 4.756, 23.906], [8.72, 1.492, 18.991], [5.101, 6.356, 18.175], [5.507, 3.834, 18.2], [8.977, 4.803, 21.952], [9.394, 9.085, 18.137], [8.986, 7.524, 22.145], [8.986, 0.802, 23.531], [5.485, 10.051, 21.947], [6.096, 3.755, 11.82], [3.649, 6.183, 20.229], [5.372, 10.102, 19.704], [0.259, 8.861, 20.307], [1.987, 6.051, 23.533], [2.069, 6.29, 18.155], [4.99, 9.025, 18.114], [8.976, 10.052, 21.946], [2.035, 3.385, 18.478], [7.234, 4.758, 23.914], [5.486, 4.802, 21.951], [5.488, 0.801, 23.532], [5.822, 1.311, 18.775], [5.473, 5.169, 19.799], [3.715, 8.86, 20.339], [3.736, 1.947, 23.958], [0.237, 3.387, 22.433], [0.074, 2.614, 18.32], [1.98, 4.927, 19.841], [1.984, 4.798, 21.95], [1.976, 8.914, 18.2], [3.738, 8.636, 22.43], [1.987, 2.272, 22.141], [5.487, 7.524, 22.147], [1.984, 10.047, 21.945], [3.656, 7.54, 18.713], [8.89, 5.147, 19.957], [0.234, 10.006, 23.898], [0.238, 7.199, 23.958], [3.496, 0.795, 19.471], [0.532, 0.933, 19.619], [0.237, 8.636, 22.429], [7.249, 3.687, 20.284], [7.237, 3.392, 22.435], [9.155, 10.199, 19.764], [7.238, 7.2, 23.961], [3.737, 3.388, 22.432], [0.141, 6.209, 19.878], [7.221, 2.694, 18.412], [0.238, 1.947, 23.958], [8.985, 6.053, 23.536], [5.489, 2.274, 22.147], [0.151, 3.686, 20.235], [8.907, 0.738, 15.916], [5.488, 6.052, 23.536], [8.987, 2.276, 22.144], [0.236, 4.757, 23.904], [7.75, 2.336, 16.546], [3.956, 2.467, 18.446], [7.277, 6.244, 19.765], [1.987, 7.521, 22.143], [3.807, 3.67, 20.253], [7.236, 8.641, 22.433], [3.54, 2.221, 16.554], [7.318, 9.984, 15.876], [10.044, 10.106, 14.671], [3.783, 7.675, 13.98], [0.098, 1.134, 16.96], [0.258, 3.768, 16.578], [6.418, 9.5, 14.495], [9.036, 5.944, 13.314], [2.112, 0.011, 15.743], [5.192, 9.017, 11.9], [9.247, 7.65, 12.986], [7.206, 7.604, 17.206], [8.73, 5.256, 14.961], [6.689, 3.42, 14.491], [9.503, 4.942, 16.504], [9.079, 0.107, 13.271], [2.562, 4.624, 15.8], [0.676, 8.105, 11.35]]}, "structure_after_r2SCAN": {"cell_angstrom": [10.5, 10.5, 29.0], "elements": "O Si O O O O O O O O O O O Si Si Si O O Si Si O O O O Si Si O Si Si O Si O Si O O O O Si O Si Si O O O Si O O O O O Si O O O O O O O Si O Si O Si O O Si Si Si Si O O O Hf O O Hf Hf O O O O O O O O O O O O Hf O O O Hf O Hf O O O O O O Hf O Hf O O Hf Hf Hf O O Hf O O O Hf Hf O O O O Hf O Hf Hf O Hf O Hf O Hf O O Hf Hf O O O Hf O O O Hf O O O O O O Al Al Ra O O Ra O Ra Al Al Ra O", "tags": "011001110001000011001101111100011001001110000010100101100001111000110011111211222221112122211112112122211122112122221122112121221122211222111212111111111111111111", "positions_angstrom": [[9.02, 7.674, 5.92], [6.323, 10.166, 11.596], [2.965, 7.402, 10.613], [6.569, 7.898, 8.53], [5.704, 0.952, 7.572], [6.249, 7.88, 14.484], [8.691, 4.474, 18.132], [2.562, 1.909, 9.306], [7.184, 9.766, 5.983], [5.627, 4.313, 5.354], [6.888, 3.154, 7.239], [1.252, 3.436, 11.101], [9.786, 10.264, 5.88], [10.114, 6.482, 6.258], [3.222, 9.884, 6.201], [6.782, 3.162, 5.611], [5.733, 1.174, 11.732], [5.124, 5.983, 12.786], [4.653, 4.762, 6.62], [9.652, 3.538, 5.895], [5.752, 6.014, 10.27], [0.892, 5.891, 10.253], [3.261, 10.345, 7.753], [5.79, 2.65, 9.596], [6.198, 5.445, 11.715], [2.324, 6.23, 9.639], [2.022, 9.87, 9.996], [9.6, 8.522, 11.654], [9.175, 4.836, 8.517], [6.327, 1.685, 5.12], [5.993, 0.391, 6.048], [6.996, 9.961, 10.144], [2.075, 8.697, 11.084], [0.166, 2.249, 5.753], [3.303, 5.57, 6.196], [10.251, 5.072, 12.537], [5.41, 5.811, 7.586], [2.508, 6.942, 6.612], [2.627, 9.462, 12.432], [5.319, 2.589, 11.112], [7.765, 8.795, 9.26], [2.224, 7.022, 8.205], [3.272, 8.268, 6.12], [9.987, 6.098, 7.85], [8.67, 9.215, 6.411], [1.891, 0.118, 5.579], [8.66, 8.035, 10.378], [4.352, 3.371, 7.457], [7.256, 10.047, 12.956], [10.084, 5.055, 5.448], [0.534, 0.724, 6.283], [9.551, 4.252, 9.977], [1.067, 7.062, 5.901], [4.651, 10.155, 14.182], [7.628, 5.689, 12.311], [8.748, 9.251, 8.032], [8.274, 3.358, 5.039], [9.363, 3.619, 7.478], [5.638, 2.512, 8.045], [3.755, 2.862, 11.339], [4.048, 9.106, 13.096], [4.968, 5.724, 15.362], [0.183, 4.679, 11.058], [4.597, 10.316, 5.48], [0.81, 0.624, 7.912], [6.348, 6.304, 8.786], [2.604, 3.236, 10.249], [5.076, 6.79, 14.204], [2.168, 0.381, 8.802], [7.698, 5.417, 8.781], [9.574, 10.137, 11.773], [3.008, 4.713, 9.577], [0.208, 7.921, 18.488], [8.476, 1.712, 14.063], [7.159, 9.704, 20.201], [1.874, 1.137, 23.574], [1.851, 10.43, 19.918], [9.722, 6.818, 17.201], [3.623, 7.536, 24.006], [3.623, 10.343, 23.947], [7.122, 10.345, 23.955], [7.124, 2.286, 24.005], [3.623, 5.094, 23.952], [8.626, 1.808, 19.089], [4.958, 6.599, 18.213], [5.39, 4.076, 18.26], [8.863, 5.14, 21.998], [9.259, 9.372, 18.199], [8.872, 7.862, 22.191], [8.872, 1.14, 23.577], [5.372, 10.388, 21.993], [6.091, 3.796, 11.824], [3.536, 6.486, 20.292], [5.273, 10.374, 19.75], [0.156, 9.173, 20.356], [1.873, 6.388, 23.579], [1.945, 6.58, 18.219], [4.9, 9.284, 18.186], [8.862, 10.389, 21.993], [1.941, 3.669, 18.539], [7.121, 5.096, 23.96], [5.372, 5.14, 21.998], [5.374, 1.139, 23.578], [5.737, 1.559, 18.805], [5.358, 5.445, 19.831], [3.604, 9.141, 20.391], [3.623, 2.284, 24.005], [0.124, 3.725, 22.479], [-0.028, 2.876, 18.301], [1.858, 5.22, 19.873], [1.871, 5.136, 21.996], [1.87, 9.212, 18.226], [3.625, 8.974, 22.476], [1.874, 2.61, 22.187], [5.373, 7.861, 22.193], [1.87, 10.385, 21.992], [3.551, 7.816, 18.765], [8.773, 5.416, 19.979], [0.121, 10.344, 23.944], [0.124, 7.536, 24.005], [3.43, 1.094, 19.649], [0.453, 1.216, 19.605], [0.124, 8.973, 22.475], [7.148, 3.971, 20.326], [7.123, 3.73, 22.482], [9.044, 10.496, 19.804], [7.125, 7.538, 24.007], [3.624, 3.725, 22.478], [-0.002, 6.526, 19.929], [7.122, 2.952, 18.429], [0.125, 2.285, 24.004], [8.872, 6.39, 23.582], [5.376, 2.612, 22.193], [0.031, 3.994, 20.27], [8.809, 0.932, 15.895], [5.374, 6.389, 23.583], [8.873, 2.613, 22.191], [0.122, 5.094, 23.95], [7.679, 2.524, 16.593], [3.864, 2.704, 18.531], [7.165, 6.517, 19.81], [1.873, 7.859, 22.189], [3.688, 3.98, 20.318], [7.123, 8.979, 22.479], [3.418, 2.366, 16.681], [7.223, 10.176, 15.834], [9.98, 10.285, 14.685], [3.738, 7.731, 13.934], [-0.014, 1.407, 16.955], [0.175, 4.07, 16.621], [6.349, 9.632, 14.468], [8.996, 6.048, 13.313], [2.03, 0.234, 15.675], [5.14, 9.071, 11.866], [9.22, 7.752, 13.01], [7.088, 7.819, 17.209], [8.663, 5.47, 14.976], [6.616, 3.612, 14.521], [9.411, 5.224, 16.538], [9.008, 0.223, 13.277], [2.538, 4.854, 15.947], [0.627, 8.142, 11.34]]}, "run_times": ["melt and quench of 2 cells with the learned potential PET-MAD, 64 runs (162 atoms): 1,942 to 4,843 s each on 4 vCPUs (AMD EPYC, Intel Xeon).", "r²SCAN relaxation, 128 runs (162 atoms): 213 to 3,487 s each on 16 vCPUs (AMD EPYC, Intel Xeon).", "HSE06 single point, 4 runs (162 atoms): 489 to 642 s each on 16 vCPUs (AMD EPYC)."]}